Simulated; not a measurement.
{"formula": "BaNpTcO6", "space_group": "P312", "property": "relaxed structure and formation energy", "method": {"name": "r²SCAN", "program": "dft", "known_error": "On compounds of Pa to Cm in our tests, with or without rVV10, it missed over 50 measured formation enthalpies by 0.07 to 0.08 eV per atom and 147 volumes by 2.2% on average."}, "notes": ["A learned potential took the relaxation's first steps, and DFT finished it. No distortion of lower symmetry was looked for, except any that an order of spins or orbitals brings, so the crystal may be unstable against one.", "The values with spin–orbit coupling rest on a further run, with no atom moved and the spins started along c. All the others leave it out. With Pa to Cm we haven't tested the coupling's effect on the formation energy against measurement, and it can differ much between functionals and between programs.", "The hull is built from a list of measured and predicted phases of these elements, in the same method. Most of those were relaxed by a learned potential and then loosely by DFT, which in a few left the potential's cell as it was.", "In our tests the cohesive energies of 22 transition metals missed by 0.4 eV per atom on average, and a compound carries its elements' errors in proportion.", "In our tests the cohesive energies of Th to Cm missed by up to 1 eV per atom.", "The density takes Tc's mass number as 98.", "The formation energy is relative to bcc Ba, α-Np, hcp Tc and O₂ molecules.", "Our list of phases has no other structure of this formula, so none was compared.", "A partly filled 5f shell has several states in r²SCAN, and a calculation can end in one that is up to 0.1 eV per atom above the lowest, with another gap and another ranking of the magnetic orders.", "The moments on neptunium are the spins alone, without the orbital moment, which opposes the spin and is usually as large or larger. The real moments on neptunium, and their order, may be quite different, or they may vanish.", "Its gap is called direct or indirect in the zone of the magnetic cell, which is twice as large as the crystal's primitive cell and folds its bands. r²SCAN puts the filled 5f levels of neptunium too high and the empty ones too low, so the real gap may be much wider than r²SCAN's, as it was by 1.5 to 2 eV in our tests of three dioxides.", "With spin–orbit coupling a gap in r²SCAN is usually too narrow, so it needn't be nearer the real one than the gap without.", "r²SCAN can choose the wrong magnetic order, or give one to a crystal that really has none."], "structure": {"cell": {"a": 5.443, "c": 5.77}, "sites": [["Ba", "1a", 0, 0, 0], ["Np", "1d", "1/3", "2/3", 0.5], ["Tc", "1f", "2/3", "1/3", 0.5], ["O", "6l", 0.3761, 0.0095, 0.3086]], "relaxed_in": "r²SCAN", "before_relaxation": {"source": "a calculated one from the Alexandria database", "space_group": "P312", "cell": {"a": 5.489, "c": 5.834}, "sites": [["Ba", "1a", 0, 0, 0], ["Np", "1d", "1/3", "2/3", 0.5], ["Tc", "1f", "2/3", "1/3", 0.5], ["O", "6l", 0.378, 0.0104, 0.3083]]}}, "values": {"formation_energy_eV_per_atom": -2.693, "energy_above_hull_meV_per_atom": 53, "cohesive_energy_eV_per_atom": 5.99, "band_gap_eV": 1.17, "gap_is_direct": false, "least_direct_gap_eV": 1.23, "density_g_per_cm3": 6.37, "volume_Å3_per_atom": 16.45, "magnetic_order": "antiferromagnetic", "kind_of_order_is_decided_in_this_method": true, "net_moment_μB_per_formula_unit": 0.0, "formation_energy_with_spin_orbit_eV_per_atom": -2.723, "band_gap_with_spin_orbit_eV": 0.99, "dimensions_of_bonding": 3, "is_polar": false, "nearest_neighbours_Å": {"Tc–O": 2.01, "Np–O": 2.08, "Ba–O": 2.69}, "neighbours": {"Ba": "6 O at 2.69 Å [BaO₆ octahedron, angles 81 to 100°]", "Np": "6 O at 2.08 Å [NpO₆ octahedron, angles 78 to 94°]", "Tc": "6 O at 2.01 Å [TcO₆ octahedron, angles 81 to 94°]", "O": "1 Tc at 2.01 Å, 1 Np at 2.08 Å and 1 Ba at 2.69 Å"}, "shortest_distances_of_other_pairs_Å": {"Np–Tc": 3.14}, "lowest_mixture_of_other_formulas": [{"formula": "BaNpO4", "space_group": "Pbcm", "share_of_atoms": 0.667, "formation_energy_eV_per_atom": -3.286, "structure_is_from": "the Materials Project"}, {"formula": "TcO2", "space_group": "P2_1/c", "share_of_atoms": 0.333, "formation_energy_eV_per_atom": -1.667, "structure_is_from": "the Materials Project"}], "energy_above_that_mixture_meV_per_atom": 53}, "notes_on_the_results": {"notes": ["Through its 6 O, Ba shares corners with 6 Np and 6 Tc. Through its 6 O, Np shares edges with 3 Tc, and corners with 6 Ba. Through its 6 O, Tc shares edges with 3 Np, and corners with 6 Ba.", "Technetium and neptunium have no stable isotopes, so this crystal is radioactive."]}, "run_times": {"relaxation_and_ground_state": ["The learned potential PET-OMat, first guess at the structure, which DFT may not use (9 atoms): 8 s on 4 vCPUs (AMD EPYC).", "r²SCAN single point, 13 runs: from 7 s (9 atoms, 4×4×4 k-mesh, light settings) to 96 s (9 atoms, 392 k-points, spin-polarised) on 4 vCPUs (Intel Xeon), summing to 8.6 min.", "r²SCAN single point, 10 runs (spin-polarised): from 14 s (18 atoms, 32 k-points, light settings) to 1.8 min (36 atoms, 16 k-points, light settings) on 16 vCPUs, summing to 5.1 min.", "r²SCAN relaxation (9 atoms, 81 k-points, spin-polarised, 5 steps): 1.7 min on 4 vCPUs (Intel Xeon).", "r²SCAN single point with band energies, 2 runs (18 atoms, 196 k-points, spin-polarised): 31 s (bands at 10 k-points) and 34 s (bands at 36 k-points) on 16 vCPUs (Intel Xeon).", "r²SCAN single point with band energies (18 atoms, 32 k-points, bands at 9 k-points, spin-polarised): 37 s on 4 vCPUs (Intel Xeon).", "r²SCAN+SOC single point with band energies, 2 runs (18 atoms, 32 k-points): 78 s (bands at 9 k-points) and 4.1 min (with a search for the band edges over many further k-points) on 16 vCPUs (Intel Xeon).", "Together these used 3.8 vCPU-hours."]}}